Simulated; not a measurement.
{"formula": "Ag2Au3", "space_group": "P-1", "property": "electric field gradients and quadrupole couplings", "method": {"name": "r²SCAN", "program": "dft", "known_error": "These runs use's own PAW data, which differ from the ground state's."}, "notes": ["The gradients are for atoms at rest. Vzz is the tensor's principal value of largest size. A coupling is the size of eQVzz/h, for the isotope's tabulated quadrupole moment Q (Stone, IAEA, INDC(NDS)-0833, 2021). A site's number counts its element's sites in the structure's order.", "Spin–orbit coupling is left out, which can move the gradients at and beside Au. In our tests it moved some heavy elements' by next to nothing, and Bi's in Bi₂Se₃ by over half."], "caution": "Some of these results are doubtful; see the notes after them.", "values": {"sites": {"Ag1": {"Vzz_1e21_V_per_m2": 2.75, "asymmetry": 0.34}, "Ag2": {"Vzz_1e21_V_per_m2": 3.33, "asymmetry": 0.47}, "Ag3": {"Vzz_1e21_V_per_m2": -1.25, "asymmetry": 0.57}, "Au1": {"Vzz_1e21_V_per_m2": 3.92, "asymmetry": 0.56, "Vzz_axis": "at 17° to its shortest bond (to Ag)", "isotope": "197Au", "quadrupole_coupling_size_MHz": 51.9, "highest_NQR_line_MHz": 27.3}, "Au2": {"Vzz_1e21_V_per_m2": 4.12, "asymmetry": 0.62, "Vzz_axis": "towards a neighbouring Ag", "isotope": "197Au", "quadrupole_coupling_size_MHz": 54.5, "highest_NQR_line_MHz": 29.0}, "Au3": {"Vzz_1e21_V_per_m2": -5.38, "asymmetry": 0.91, "Vzz_axis": "at 23° to its shortest bond (to Au)", "isotope": "197Au", "quadrupole_coupling_size_MHz": 71.2, "highest_NQR_line_MHz": 40.2}}}, "structure": {"cell": {"a": 5.043, "b": 5.808, "c": 6.508, "alpha": 102.95, "beta": 97.44, "gamma": 106.56}, "sites": [["Ag", "1a", 0, 0, 0], ["Ag", "1c", 0, 0.5, 0], ["Ag", "2i", 0.1997, 0.4004, 0.4016], ["Au", "2i", 0.1996, 0.8995, 0.401], ["Au", "2i", 0.3996, 0.3011, 0.8014], ["Au", "2i", 0.4005, 0.7995, 0.8001]], "relaxed_in": "r²SCAN", "starting_structure": "a calculated one from the Alexandria database"}, "ground_state": {"method": "r²SCAN", "program": "dft", "energy_above_hull_meV_per_atom": 10, "magnetic_order": "none"}, "notes_on_the_results": {"notes": ["At Au1, a coarser mesh of k-points changes the gradient by 7%.", "At Au2, a coarser mesh of k-points changes the gradient by 7%.", "By Löwdin's projections in the DFT code, Au1's d orbitals hold 9.79 electrons, and dxy + dx²−y² − (dxz + dyz)/2 − dz² is −0.01, with z along the axis of Vzz; Au2's d orbitals hold 9.79 electrons, and dxy + dx²−y² − (dxz + dyz)/2 − dz² is −0.01, with z along the axis of Vzz; Au3's d orbitals hold 9.79 electrons, and dxy + dx²−y² − (dxz + dyz)/2 − dz² is +0.01, with z along the axis of Vzz. These counts move charge from anions to cations, so they compare only between sites with like neighbours, and to about 0.03 electron. A positive imbalance makes Vzz more positive, but uneven p orbitals, which aren't counted, often outweigh it.", "The gradient at Au1, Au2 and Au3 is less sure than the known error says. Those of linear gold(I) were 11 to 38% too small, and those of square-planar gold(III) up to 1.9 mm/s off, most of all where the measured one is near zero.", "At Ag1, Ag2 and Ag3, a coarser mesh of k-points may change the gradient by up to a quarter, or by 0.04 × 10²¹ V/m² where it is small.", "Where the asymmetry is near 1, Vzz's sign and axis say little.", "The remaining notes are on the crystal's structure and ground state.", "Another structure of this formula, one from OQMD in space group P4/m, lies 10 meV per atom below the crystal."]}, "run_times": {"this_property": ["r²SCAN single point with electric field gradients (10 atoms, 2,464 k-points): 3.3 min on 16 vCPUs (Intel Xeon).", "r²SCAN single point with electric field gradients on a coarser k-mesh as a check (10 atoms, 1,287 k-points): 52 s on 16 vCPUs (Intel Xeon).", "r²SCAN single point (10 atoms, 560 k-points): 47 s on 16 vCPUs (Intel Xeon).", "Together these used 79 vCPU-minutes."]}}